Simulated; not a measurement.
{"series": "recombinative desorption, as the face changes (reaction: OH* + H* → H₂O(g); crystal: InN; cover of the other sites: H)", "what_changes": "the face", "about": "These values are gathered from the members' own records, and the series may have further members that aren't given here. A pair of members is compared in the methods that have both. The methods disagree on it if two put it in opposite orders, each by more than any stated margin, and it's otherwise too close to tell if one is within that margin. Signs are counted likewise. A percentage is null where the mean size is within the margin. Agreement between methods doesn't show that they're right.", "quantities": [{"quantity": "the largest rise on the whole way from the reactants to the products, any desorption included, in eV", "methods_and_checks": ["Plane-wave PAW DFT on slabs in the DFT code, with no zero-point terms. A learned potential proposed the structures, r²SCAN+rVV10 converged them, and any other method is a single point on those. This sort of step missed our check against measurements. Against 6 measured barriers to the desorption of H₂ from Si, Ge and diamond, and of HCl and HBr from Ge, with zero-point terms added and the lowest of our mechanisms for each, r²SCAN+rVV10 was off by 0.33 eV on average (15% of their mean size), and too high in 4. On the same structures the error was 0.34 eV (15%) in HSE06-D3(BJ), 0.43 eV (19%) in rev-vdW-DF2, 0.49 eV (21%) in RPBE. Of 8 differences over 0.3 eV between those cases, r²SCAN+rVV10 had the right sign in 8, and was off by 0.63 eV (39%) on average. Most of the references rest on desorption peaks with an assumed prefactor, and are uncertain by about 15%. The largest misses, on diamond, are each for one mechanism. RPBE has no dispersion term, so can put a state that dispersion binds, as it does a large adsorbed molecule, far too high. The methods' agreement is therefore also counted without it."], "members": [{"member": "(0001), at two neighbouring top atoms (In–OH and In–H), with one top atom in four uncovered", "note": "Its own record lists a doubt. One of its states has partly filled levels, and so no true spin state.", "r²SCAN+rVV10": 1.45, "HSE06-D3(BJ)": 1.37, "rev-vdW-DF2": 1.03, "RPBE": 1.0}, {"member": "(0001)-2×2 with N adatoms, at an adatom and the nearest rest atom (N–H and In–OH)", "note": "No saddle was found. Its own record lists a doubt.", "r²SCAN+rVV10": 3.26, "HSE06-D3(BJ)": 3.2, "rev-vdW-DF2": 2.83, "RPBE": 2.36}], "agreement": {"margin": 0.03, "all methods but RPBE": {"on_each_member's_sign": {"agree": 2, "disagree": 0}, "on_each_pair's_order": {"agree": 1, "disagree": 0}}, "all methods": {"on_each_member's_sign": {"agree": 2, "disagree": 0}, "on_each_pair's_order": {"agree": 1, "disagree": 0}}, "HSE06-D3(BJ) against r²SCAN+rVV10": {"on_each_member's_sign": {"agree": 2, "disagree": 0}, "on_each_pair's_order": {"agree": 1, "disagree": 0}, "mean_difference": -0.07, "mean_absolute_difference_as_percent_of_the_mean_size": 3.0, "mean_absolute_difference_in_changes_between_members_as_percent_of_their_mean_size": 1.1}, "rev-vdW-DF2 against r²SCAN+rVV10": {"on_each_member's_sign": {"agree": 2, "disagree": 0}, "on_each_pair's_order": {"agree": 1, "disagree": 0}, "mean_difference": -0.425, "mean_absolute_difference_as_percent_of_the_mean_size": 18.0, "mean_absolute_difference_in_changes_between_members_as_percent_of_their_mean_size": 0.6}, "RPBE against r²SCAN+rVV10": {"on_each_member's_sign": {"agree": 2, "disagree": 0}, "on_each_pair's_order": {"agree": 1, "disagree": 0}, "mean_difference": -0.675, "mean_absolute_difference_as_percent_of_the_mean_size": 28.7, "mean_absolute_difference_in_changes_between_members_as_percent_of_their_mean_size": 24.9}}}, {"quantity": "the reaction energy, in eV", "methods_and_checks": ["Plane-wave PAW DFT on slabs in the DFT code, with no zero-point terms. A learned potential proposed the structures, r²SCAN+rVV10 converged them, and any other method is a single point on those. This sort of step missed our check against measurements. Against 6 measured barriers to the desorption of H₂ from Si, Ge and diamond, and of HCl and HBr from Ge, with zero-point terms added and the lowest of our mechanisms for each, r²SCAN+rVV10 was off by 0.33 eV on average (15% of their mean size), and too high in 4. On the same structures the error was 0.34 eV (15%) in HSE06-D3(BJ), 0.43 eV (19%) in rev-vdW-DF2, 0.49 eV (21%) in RPBE. Of 8 differences over 0.3 eV between those cases, r²SCAN+rVV10 had the right sign in 8, and was off by 0.63 eV (39%) on average. Most of the references rest on desorption peaks with an assumed prefactor, and are uncertain by about 15%. The largest misses, on diamond, are each for one mechanism. RPBE has no dispersion term, so can put a state that dispersion binds, as it does a large adsorbed molecule, far too high. The methods' agreement is therefore also counted without it."], "members": [{"member": "(0001), at two neighbouring top atoms (In–OH and In–H), with one top atom in four uncovered", "note": "Its own record lists a doubt. One of its states has partly filled levels, and so no true spin state.", "r²SCAN+rVV10": 1.45, "HSE06-D3(BJ)": 1.37, "rev-vdW-DF2": 1.0, "RPBE": 0.67}, {"member": "(0001)-2×2 with N adatoms, at an adatom and the nearest rest atom (N–H and In–OH)", "note": "Its own record lists a doubt.", "r²SCAN+rVV10": 3.26, "HSE06-D3(BJ)": 3.2, "rev-vdW-DF2": 2.83, "RPBE": 2.36}], "agreement": {"margin": 0.03, "all methods but RPBE": {"on_each_member's_sign": {"agree": 2, "disagree": 0}, "on_each_pair's_order": {"agree": 1, "disagree": 0}}, "all methods": {"on_each_member's_sign": {"agree": 2, "disagree": 0}, "on_each_pair's_order": {"agree": 1, "disagree": 0}}, "HSE06-D3(BJ) against r²SCAN+rVV10": {"on_each_member's_sign": {"agree": 2, "disagree": 0}, "on_each_pair's_order": {"agree": 1, "disagree": 0}, "mean_difference": -0.07, "mean_absolute_difference_as_percent_of_the_mean_size": 3.0, "mean_absolute_difference_in_changes_between_members_as_percent_of_their_mean_size": 1.1}, "rev-vdW-DF2 against r²SCAN+rVV10": {"on_each_member's_sign": {"agree": 2, "disagree": 0}, "on_each_pair's_order": {"agree": 1, "disagree": 0}, "mean_difference": -0.44, "mean_absolute_difference_as_percent_of_the_mean_size": 18.7, "mean_absolute_difference_in_changes_between_members_as_percent_of_their_mean_size": 1.1}, "RPBE against r²SCAN+rVV10": {"on_each_member's_sign": {"agree": 2, "disagree": 0}, "on_each_pair's_order": {"agree": 1, "disagree": 0}, "mean_difference": -0.84, "mean_absolute_difference_as_percent_of_the_mean_size": 35.7, "mean_absolute_difference_in_changes_between_members_as_percent_of_their_mean_size": 6.6}}}]}